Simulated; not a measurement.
{"formula": "Sb2Se3", "space_group": "P2_1/m", "property": "band gap under pressure", "method": {"name": "r²SCAN+rVV10, from cells of slightly less and more volume with the shape and atoms relaxed, at 0 K", "program": "dft", "known_error": "In our tests of r²SCAN on nine mostly stiff crystals without moments, the gap's dE/d ln V was on average 1.0 eV from the measured one and its dE/dP 7 meV per GPa, though a soft crystal's error per GPa can be many times that."}, "notes": ["Its molecules, chains or layers are only weakly bound to one another, so the modulus, and any slope per GPa, is rough.", "The slopes leave out spin–orbit coupling, which can change them."], "caution": "Some of these results are doubtful; see the notes after them.", "structure": {"cell": {"a": 6.317, "b": 3.997, "c": 11.278, "beta": 97.17}, "sites": [["Sb", "2e", 0.18, 0.25, 0.1252], ["Sb", "2e", 0.2367, 0.25, 0.4706], ["Se", "2e", 0.5888, 0.25, 0.3703], ["Se", "2e", 0.7721, 0.25, 0.0504], ["Se", "2e", 0.9334, 0.25, 0.7043]], "relaxed_in": "r²SCAN+rVV10", "starting_structure": "a calculated one from the Open Quantum Materials Database"}, "values": {"gap_slope_with_pressure_meV_per_GPa": -14.4, "gap_slope_with_log_volume_eV": 0.35, "least_direct_gap_slope_with_log_volume_eV": -1.63, "hydrostatic_bulk_modulus_GPa": 23.9}, "measured": ["Measured on Sb2Se3 (Pnma): bulk modulus 30 GPa (powder, pressure-volume equation of state).", "Measured on Sb2Se3 (Pnma): pressure slope of the gap -140 meV/GPa."], "ground_state": {"method": "r²SCAN+rVV10", "program": "dft", "energy_above_hull_meV_per_atom": 43, "band_gap_eV": 0.32, "band_gap_with_spin_orbit_eV": 0.23, "magnetic_order": "none"}, "notes_on_the_results": {"notes": ["With 1% less and more volume (steps of 0.01 in ln V), and the shape and atoms relaxed, the pressure changes by +0.25 and −0.23 GPa, which is a bulk modulus of 23.9 GPa. Each 1% of volume changes a by 0.83%, b by 0.17% and c by −0.01%, and the angles too.", "The r²SCAN+rVV10 gap changes by −3 meV when squeezed and by +4 meV when stretched, so dE/d ln V is 0.35 eV and dE/dP is −14.4 meV per GPa.", "The least direct gap changes by +17 meV when squeezed and by −16 meV when stretched, so its dE/d ln V is −1.63 eV and its dE/dP is 68.2 meV per GPa.", "A slope of under 1 eV in the volume is within the method's error, so even its sign is unsure.", "The remaining notes are on the crystal's structure and ground state.", "The crystal's relaxation moved far from the starting structure.", "The crystal lies 43 meV per atom above another structure of this formula, a measured one (COD 1537807) in space group Pnma, whose strongest bonds, judged by their lengths, form chains.", "In r²SCAN+rVV10, a gap as narrow as this crystal's is often half the real one, or less."]}, "run_times": {"this_property": ["r²SCAN+rVV10 relaxation in a fixed cell, 9 runs (10 atoms, 144 k-points): from 7 s (1 step) to 26 s (6 steps) on 16 vCPUs (AMD EPYC), summing to 2.4 min.", "r²SCAN+rVV10 single point with band energies, 3 runs (10 atoms, 80 k-points, bands at 48 k-points): 6 to 7 s each on 16 vCPUs (AMD EPYC), summing to 20 s.", "Together these used 43 vCPU-minutes."]}}